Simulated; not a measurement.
{"material": "amorphous Si₂Tm₂O₇ on 4H-SiC", "family": "amorphous insulators on GaN and silicon carbide", "design": {"channel": "4H-SiC", "host": "Si", "guest": "Tm", "share": 0.5, "nitrogen": 0}, "what": "one periodic stack of amorphous Si₂Tm₂O₇ and 4H-SiC(0001), with two interfaces", "formula": "Tm18C120H24O75Si138", "method": "Quenched from the melt with the learned potential PET-MAD, and partly relaxed in r²SCAN (our DFT code) with the channel's inner planes held. The barriers use this stack's line-up, HSE06 edges for the channel, and dielectric-dependent PBE0 edges for the vibrating glass. The channel is two mirrored halves, whose backs are capped with hydrogen and face each other across a gap.", "check_against_measurements": {"summary": "Barriers for holes were compared with 18 photoemission values from three groups, mostly of simple oxides on GaN. A change of insulator within one group's values was 0.63 eV off, against 1.03 eV for predicting no change, but among the metal oxides alone it was hardly better than predicting no change. Barriers for electrons failed the same check (1.6 eV off, no better than no change), and oxynitrides, the interface's own dipole and the other properties are unchecked.", "properties": {"barrier for holes": {"bar": "missed, with an error in a change of 0.63 eV, where 0.5 was allowed and predicting no change gives 1.03", "least_change_taken_as_resolved": "0.65 eV"}}, "failed": {"barrier for electrons": "an error in a change of 1.63 eV, against a bar of 0.50 and 1.60 for predicting no change"}}, "known_limit": "Against 12 measured cases on GaN and SiC, ten of this method's conduction edges were within about 0.8 eV, as often high as low. MgO's was about 3 eV too low, and that of an oxide of Al and Ti 1.5 eV too high. So a change in the barrier for electrons between insulators was no better than predicting none. Where our DFT code holds a lanthanide's 4f shell in the core, it uses pslibrary's PAW files with an added f projector. That projector was set by agreement with VASP, so a repeat in VASP isn't wholly independent.", "caveats": ["The learned potential treated Tm as Lu. DFT has Tm with its 4f shell in the core, so the edges leave out any 4f levels.", "By our own rule, a cell is partly crystallised if its cations' strongest Bragg peak is over half a perfect crystal's. Glassy ones have 0.15 to 0.4 of it, and some lie between.", "The hybrid's gaps of these glasses can miss those of real films by about 2 eV either way. Silica's is 9.9 eV against a measured 8.9 (Afanas'ev and Stesmans, 2000), and MgO's barriers on GaN are 2.3 eV for holes and 0.1 for electrons, against a measured 1.2 and 2.8 (Supardan and colleagues, 2019)."], "against_photoemission": "This very pair wasn't compared. In the check's SiO₂ on 4H-SiC, the insulator's conduction edge over the channel's valence edge is 0.13 eV above one group's measured value, and the barrier for holes is 0.88 eV above one group's measured value. This design may miss by another amount.", "quench_ps": 13.8, "partly_crystallised": false, "strongest_bragg_peak_of_the_cations": 0.212, "barriers_ev": {"electrons": 1.549, "holes": 2.61}, "r2scan_gap_at_one_k_point_ev": 1.937, "largest_force_left_ev_angstrom": 0.05, "structure_from_learned_potential": {"lattice_angstrom": [[9.228, 5.328, 0.0], [-9.228, 5.328, 0.0], [0.0, 0.0, 44.445]], "sites_fractional": [["Si", 0.9966, 0.5003, 0.617], ["Si", 0.1619, 0.8358, 0.6159], ["Si", 0.9968, 0.0016, 0.6146], ["Si", 0.1654, 0.3415, 0.6169], ["Si", 0.3359, 0.6714, 0.6161], ["Si", 0.3287, 0.1699, 0.6195], ["Si", 0.4981, 0.5001, 0.6177], ["Si", 0.6686, 0.8336, 0.6181], ["Si", 0.4974, 0.9995, 0.6169], ["Si", 0.6617, 0.3283, 0.6177], ["Si", 0.8308, 0.6675, 0.6158], ["Si", 0.8356, 0.169, 0.6169], ["C", 0.1659, 0.6692, 0.6032], ["C", 0.3312, 0.0025, 0.6039], ["C", 0.164, 0.1708, 0.6032], ["C", 0.3328, 0.5039, 0.6026], ["C", 0.5016, 0.8355, 0.6028], ["C", 0.4963, 0.3317, 0.6035], ["C", 0.6658, 0.667, 0.6026], ["C", 0.8316, 0.0006, 0.6022], ["C", 0.6648, 0.1641, 0.6028], ["C", 0.8298, 0.4999, 0.6032], ["C", 0.9967, 0.8343, 0.6013], ["C", 0.9988, 0.3368, 0.6021], ["Si", 0.1666, 0.667, 0.5601], ["Si", 0.3333, 0.001, 0.5605], ["Si", 0.1665, 0.1679, 0.5603], ["Si", 0.3332, 0.5007, 0.5601], ["Si", 0.5006, 0.8337, 0.5601], ["Si", 0.4991, 0.3327, 0.5608], ["Si", 0.6665, 0.6666, 0.5602], ["Si", 0.8327, 0.9999, 0.5599], ["Si", 0.6661, 0.1659, 0.5603], ["Si", 0.8322, 0.4997, 0.5603], ["Si", 0.9991, 0.8333, 0.5593], ["Si", 0.9998, 0.3339, 0.5599], ["C", 0.1667, 0.5, 0.5459], ["C", 0.3333, 0.8333, 0.5459], ["C", 0.1667, 1.0, 0.5459], ["C", 0.3333, 0.3333, 0.5459], ["C", 0.5, 0.6667, 0.5459], ["C", 0.5, 0.1667, 0.5459], ["C", 0.6667, 0.5, 0.5459], ["C", 0.8333, 0.8333, 0.5459], ["C", 0.6667, 1.0, 0.5459], ["C", 0.8333, 0.3333, 0.5459], ["C", 0.0, 0.6667, 0.5459], ["C", 0.0, 0.1667, 0.5459], ["Si", 0.1667, 0.5, 0.5033], ["Si", 0.3333, 0.8333, 0.5033], ["Si", 0.1667, 1.0, 0.5033], ["Si", 0.3333, 0.3333, 0.5033], ["Si", 0.5, 0.6667, 0.5033], ["Si", 0.5, 0.1667, 0.5033], ["Si", 0.6667, 0.5, 0.5033], ["Si", 0.8333, 0.8333, 0.5033], ["Si", 0.6667, 1.0, 0.5033], ["Si", 0.8333, 0.3333, 0.5033], ["Si", 0.0, 0.6667, 0.5033], ["Si", 0.0, 0.1667, 0.5033], ["C", 0.1667, 0.6667, 0.4891], ["C", 0.3333, 0.0, 0.4891], ["C", 0.1667, 0.1667, 0.4891], ["C", 0.3333, 0.5, 0.4891], ["C", 0.5, 0.8333, 0.4891], ["C", 0.5, 0.3333, 0.4891], ["C", 0.6667, 0.6667, 0.4891], ["C", 0.8333, 0.0, 0.4891], ["C", 0.6667, 0.1667, 0.4891], ["C", 0.8333, 0.5, 0.4891], ["C", 0.0, 0.8333, 0.4891], ["C", 0.0, 0.3333, 0.4891], ["Si", 0.1667, 0.6667, 0.4466], ["Si", 0.3333, 0.0, 0.4466], ["Si", 0.1667, 0.1667, 0.4466], ["Si", 0.3333, 0.5, 0.4466], ["Si", 0.5, 0.8333, 0.4466], ["Si", 0.5, 0.3333, 0.4466], ["Si", 0.6667, 0.6667, 0.4466], ["Si", 0.8333, 0.0, 0.4466], ["Si", 0.6667, 0.1667, 0.4466], ["Si", 0.8333, 0.5, 0.4466], ["Si", 0.0, 0.8333, 0.4466], ["Si", 0.0, 0.3333, 0.4466], ["C", 1.0, 0.5, 0.4326], ["C", 0.1667, 0.8333, 0.4326], ["C", 0.0, 0.0, 0.4326], ["C", 0.1667, 0.3333, 0.4326], ["C", 0.3333, 0.6667, 0.4326], ["C", 0.3333, 0.1667, 0.4326], ["C", 0.5, 0.5, 0.4326], ["C", 0.6667, 0.8333, 0.4326], ["C", 0.5, 1.0, 0.4326], ["C", 0.6667, 0.3333, 0.4326], ["C", 0.8333, 0.6667, 0.4326], ["C", 0.8333, 0.1667, 0.4326], ["Si", 1.0, 0.5, 0.39], ["Si", 0.1667, 0.8333, 0.39], ["Si", 0.0, 0.0, 0.39], ["Si", 0.1667, 0.3333, 0.39], ["Si", 0.3333, 0.6667, 0.39], ["Si", 0.3333, 0.1667, 0.39], ["Si", 0.5, 0.5, 0.39], ["Si", 0.6667, 0.8333, 0.39], ["Si", 0.5, 1.0, 0.39], ["Si", 0.6667, 0.3333, 0.39], ["Si", 0.8333, 0.6667, 0.39], ["Si", 0.8333, 0.1667, 0.39], ["C", 0.1667, 0.6667, 0.3758], ["C", 0.3333, 0.0, 0.3758], ["C", 0.1667, 0.1667, 0.3758], ["C", 0.3333, 0.5, 0.3758], ["C", 0.5, 0.8333, 0.3758], ["C", 0.5, 0.3333, 0.3758], ["C", 0.6667, 0.6667, 0.3758], ["C", 0.8333, 0.0, 0.3758], ["C", 0.6667, 0.1667, 0.3758], ["C", 0.8333, 0.5, 0.3758], ["C", 0.0, 0.8333, 0.3758], ["C", 0.0, 0.3333, 0.3758], ["H", 0.1667, 0.6667, 0.3517], ["H", 0.3333, 0.0, 0.3517], ["H", 0.1667, 0.1667, 0.3517], ["H", 0.3333, 0.5, 0.3517], ["H", 0.5, 0.8333, 0.3517], ["H", 0.5, 0.3333, 0.3517], ["H", 0.6667, 0.6667, 0.3517], ["H", 0.8333, 0.0, 0.3517], ["H", 0.6667, 0.1667, 0.3517], ["H", 0.8333, 0.5, 0.3517], ["H", 0.0, 0.8333, 0.3517], ["H", 0.0, 0.3333, 0.3517], ["Si", 1.0, 0.5013, 0.002], ["Si", 0.1648, 0.8347, 0.9988], ["Si", 0.9919, 0.0011, 0.9972], ["Si", 0.1639, 0.3351, 0.0019], ["Si", 0.331, 0.6712, 0.0018], ["Si", 0.3285, 0.1681, 0.9981], ["Si", 0.502, 0.498, 0.0013], ["Si", 0.6543, 0.8254, 0.9991], ["Si", 0.5004, 0.0015, 0.0011], ["Si", 0.6668, 0.3356, 0.0014], ["Si", 0.8333, 0.6683, 0.0028], ["Si", 0.835, 0.1711, 0.0009], ["C", 0.1645, 0.6689, 0.0147], ["C", 0.3322, 0.0029, 0.0131], ["C", 0.1607, 0.1652, 0.0131], ["C", 0.3347, 0.5013, 0.0134], ["C", 0.4979, 0.8343, 0.0155], ["C", 0.4969, 0.3307, 0.0145], ["C", 0.664, 0.6664, 0.0149], ["C", 0.8252, 0.9965, 0.0121], ["C", 0.6678, 0.1698, 0.0141], ["C", 0.8335, 0.501, 0.0155], ["C", 0.9988, 0.8384, 0.0132], ["C", 0.0001, 0.335, 0.0163], ["Si", 0.1663, 0.6675, 0.057], ["Si", 0.333, 0.0007, 0.0561], ["Si", 0.1651, 0.1655, 0.0562], ["Si", 0.3338, 0.5001, 0.0568], ["Si", 0.5, 0.8337, 0.0573], ["Si", 0.4991, 0.3324, 0.0569], ["Si", 0.6659, 0.6668, 0.0572], ["Si", 0.8319, 0.9989, 0.0559], ["Si", 0.667, 0.1674, 0.0568], ["Si", 0.8335, 0.5, 0.0575], ["Si", 0.0003, 0.8352, 0.0563], ["Si", 0.0, 0.3334, 0.0577], ["C", 0.1667, 0.5, 0.0707], ["C", 0.3333, 0.8333, 0.0707], ["C", 0.1667, 1.0, 0.0707], ["C", 0.3333, 0.3333, 0.0707], ["C", 0.5, 0.6667, 0.0707], ["C", 0.5, 0.1667, 0.0707], ["C", 0.6667, 0.5, 0.0707], ["C", 0.8333, 0.8333, 0.0707], ["C", 0.6667, 1.0, 0.0707], ["C", 0.8333, 0.3333, 0.0707], ["C", 0.0, 0.6667, 0.0707], ["C", 0.0, 0.1667, 0.0707], ["Si", 0.1667, 0.5, 0.1133], ["Si", 0.3333, 0.8333, 0.1133], ["Si", 0.1667, 1.0, 0.1133], ["Si", 0.3333, 0.3333, 0.1133], ["Si", 0.5, 0.6667, 0.1133], ["Si", 0.5, 0.1667, 0.1133], ["Si", 0.6667, 0.5, 0.1133], ["Si", 0.8333, 0.8333, 0.1133], ["Si", 0.6667, 1.0, 0.1133], ["Si", 0.8333, 0.3333, 0.1133], ["Si", 0.0, 0.6667, 0.1133], ["Si", 0.0, 0.1667, 0.1133], ["C", 0.1667, 0.6667, 0.1275], ["C", 0.3333, 0.0, 0.1275], ["C", 0.1667, 0.1667, 0.1275], ["C", 0.3333, 0.5, 0.1275], ["C", 0.5, 0.8333, 0.1275], ["C", 0.5, 0.3333, 0.1275], ["C", 0.6667, 0.6667, 0.1275], ["C", 0.8333, 0.0, 0.1275], ["C", 0.6667, 0.1667, 0.1275], ["C", 0.8333, 0.5, 0.1275], ["C", 0.0, 0.8333, 0.1275], ["C", 0.0, 0.3333, 0.1275], ["Si", 0.1667, 0.6667, 0.17], ["Si", 0.3333, 0.0, 0.17], ["Si", 0.1667, 0.1667, 0.17], ["Si", 0.3333, 0.5, 0.17], ["Si", 0.5, 0.8333, 0.17], ["Si", 0.5, 0.3333, 0.17], ["Si", 0.6667, 0.6667, 0.17], ["Si", 0.8333, 0.0, 0.17], ["Si", 0.6667, 0.1667, 0.17], ["Si", 0.8333, 0.5, 0.17], ["Si", 0.0, 0.8333, 0.17], ["Si", 0.0, 0.3333, 0.17], ["C", 1.0, 0.5, 0.184], ["C", 0.1667, 0.8333, 0.184], ["C", 0.0, 0.0, 0.184], ["C", 0.1667, 0.3333, 0.184], ["C", 0.3333, 0.6667, 0.184], ["C", 0.3333, 0.1667, 0.184], ["C", 0.5, 0.5, 0.184], ["C", 0.6667, 0.8333, 0.184], ["C", 0.5, 1.0, 0.184], ["C", 0.6667, 0.3333, 0.184], ["C", 0.8333, 0.6667, 0.184], ["C", 0.8333, 0.1667, 0.184], ["Si", 1.0, 0.5, 0.2266], ["Si", 0.1667, 0.8333, 0.2266], ["Si", 0.0, 0.0, 0.2266], ["Si", 0.1667, 0.3333, 0.2266], ["Si", 0.3333, 0.6667, 0.2266], ["Si", 0.3333, 0.1667, 0.2266], ["Si", 0.5, 0.5, 0.2266], ["Si", 0.6667, 0.8333, 0.2266], ["Si", 0.5, 1.0, 0.2266], ["Si", 0.6667, 0.3333, 0.2266], ["Si", 0.8333, 0.6667, 0.2266], ["Si", 0.8333, 0.1667, 0.2266], ["C", 0.1667, 0.6667, 0.2408], ["C", 0.3333, 0.0, 0.2408], ["C", 0.1667, 0.1667, 0.2408], ["C", 0.3333, 0.5, 0.2408], ["C", 0.5, 0.8333, 0.2408], ["C", 0.5, 0.3333, 0.2408], ["C", 0.6667, 0.6667, 0.2408], ["C", 0.8333, 0.0, 0.2408], ["C", 0.6667, 0.1667, 0.2408], ["C", 0.8333, 0.5, 0.2408], ["C", 0.0, 0.8333, 0.2408], ["C", 0.0, 0.3333, 0.2408], ["H", 0.1667, 0.6667, 0.2649], ["H", 0.3333, 0.0, 0.2649], ["H", 0.1667, 0.1667, 0.2649], ["H", 0.3333, 0.5, 0.2649], ["H", 0.5, 0.8333, 0.2649], ["H", 0.5, 0.3333, 0.2649], ["H", 0.6667, 0.6667, 0.2649], ["H", 0.8333, 0.0, 0.2649], ["H", 0.6667, 0.1667, 0.2649], ["H", 0.8333, 0.5, 0.2649], ["H", 0.0, 0.8333, 0.2649], ["H", 0.0, 0.3333, 0.2649], ["O", 0.6666, 0.7315, 0.7342], ["O", 0.6568, 0.7239, 0.8907], ["Si", 0.4563, 0.7303, 0.8046], ["Si", 0.268, 0.3998, 0.7278], ["O", 0.1001, 0.0837, 0.819], ["Si", 0.4856, 0.3208, 0.8583], ["O", 0.1528, 0.3456, 0.9642], ["Tm", 0.0487, 0.4677, 0.8329], ["O", 0.2804, 0.6083, 0.8063], ["O", 0.4901, 0.0951, 0.8147], ["O", 0.858, 0.4129, 0.8626], ["Tm", 0.1536, 0.5376, 0.6873], ["O", 0.0998, 0.3382, 0.7158], ["O", 0.8509, 0.1684, 0.6529], ["O", 0.6442, 0.4943, 0.7036], ["O", 0.8673, 0.1998, 0.9647], ["O", 0.9967, 0.9846, 0.6531], ["O", 0.536, 0.8594, 0.699], ["O", 0.3156, 0.1825, 0.9617], ["Tm", 0.7045, 0.8927, 0.8613], ["O", 0.9963, 0.5672, 0.7133], ["O", 0.3948, 0.5782, 0.9207], ["O", 0.5333, 0.2045, 0.8682], ["O", 0.9953, 0.5025, 0.6536], ["O", 0.845, 0.0316, 0.9008], ["Si", 0.1945, 0.5322, 0.774], ["O", 0.362, 0.2551, 0.8325], ["Si", 0.4087, 0.8354, 0.6768], ["Si", 0.8104, 0.525, 0.8496], ["Tm", 0.8296, 0.2277, 0.8872], ["O", 0.1892, 0.8785, 0.8222], ["O", 0.3914, 0.9154, 0.8611], ["O", 0.8527, 0.6882, 0.6546], ["Si", 0.6381, 0.6297, 0.764], ["O", 0.9258, 0.0884, 0.7772], ["O", 0.3035, 0.2701, 0.7208], ["O", 0.6763, 0.1495, 0.919], ["Tm", 0.1492, 0.1873, 0.68], ["Tm", 0.128, 0.7731, 0.7317], ["O", 0.3974, 0.041, 0.9182], ["O", 0.9634, 0.206, 0.8377], ["O", 0.9788, 0.0088, 0.9597], ["Tm", 0.3458, 0.6423, 0.8762], ["O", 0.7004, 0.1493, 0.7752], ["Si", 0.9958, 0.8388, 0.667], ["Si", 0.5253, 0.0201, 0.9289], ["O", 0.3052, 0.1668, 0.6557], ["O", 0.343, 0.6891, 0.6541], ["Si", 0.0039, 0.3462, 0.9501], ["Tm", 0.3165, 0.3428, 0.9305], ["Si", 0.5348, 0.0494, 0.7815], ["Tm", 0.5339, 0.3096, 0.7291], ["Tm", 0.8058, 0.4625, 0.6851], ["O", 0.2671, 0.7912, 0.6965], ["Tm", 0.276, 0.0763, 0.7956], ["Tm", 0.7061, 0.077, 0.6875], ["Si", 0.9484, 0.0836, 0.8127], ["O", 0.3949, 0.3375, 0.8865], ["Tm", 0.5749, 0.6546, 0.6885], ["O", 0.7242, 0.2626, 0.7149], ["Si", 0.5212, 0.0699, 0.8495], ["O", 0.136, 0.8376, 0.6528], ["O", 0.864, 0.6733, 0.8696], ["O", 0.6685, 0.0683, 0.855], ["O", 0.486, 0.982, 0.6549], ["O", 0.7111, 0.5378, 0.9164], ["O", 0.9153, 0.8386, 0.9164], ["O", 0.6175, 0.7884, 0.9624], ["O", 0.0022, 0.4845, 0.9653], ["O", 0.6361, 0.4614, 0.8478], ["O", 0.1193, 0.1277, 0.9112], ["Si", 0.4684, 0.7245, 0.9414], ["O", 0.5198, 0.9995, 0.9654], ["O", 0.6645, 0.3116, 0.6534], ["O", 0.0178, 0.3459, 0.9151], ["O", 0.4274, 0.0818, 0.7606], ["O", 0.1676, 0.671, 0.8617], ["O", 0.8547, 0.0662, 0.718], ["O", 0.0304, 0.4162, 0.7846], ["O", 0.8051, 0.7189, 0.776], ["O", 0.4997, 0.7475, 0.8404], ["O", 0.1504, 0.9072, 0.8796], ["O", 0.3571, 0.5437, 0.7079], ["O", 0.2038, 0.4352, 0.8606], ["O", 0.9117, 0.5865, 0.8202], ["Si", 0.6822, 0.5061, 0.9514], ["Tm", 0.1776, 0.2267, 0.8593], ["O", 0.2153, 0.6641, 0.7545], ["O", 0.5677, 0.4566, 0.7629], ["O", 0.4907, 0.8517, 0.9175], ["O", 0.6744, 0.8321, 0.6542], ["O", 0.2684, 0.4372, 0.7631], ["Tm", 0.9629, 0.8048, 0.8087], ["Si", 0.9513, 0.0075, 0.9224], ["Si", 0.2143, 0.8413, 0.8564], ["O", 0.6726, 0.3593, 0.9644], ["O", 0.1586, 0.8331, 0.9632], ["O", 0.4958, 0.5062, 0.6531], ["O", 0.814, 0.6492, 0.9665], ["O", 0.4848, 0.8799, 0.7892], ["Si", 0.7854, 0.6957, 0.8987], ["O", 0.8394, 0.9173, 0.8257], ["O", 0.5429, 0.6656, 0.7881], ["O", 0.0874, 0.9113, 0.7676], ["Tm", 0.8855, 0.9104, 0.7421], ["Tm", 0.189, 0.9622, 0.9259], ["Tm", 0.8853, 0.2427, 0.7478], ["O", 0.1653, 0.3552, 0.6539], ["O", 0.0016, 0.8631, 0.7032], ["O", 0.5226, 0.4892, 0.9631], ["O", 0.3384, 0.684, 0.9655]]}, "structure_after_r2scan": {"lattice_angstrom": [[9.228, 5.328, 0.0], [-9.228, 5.328, 0.0], [0.0, 0.0, 44.445]], "sites_fractional": [["Si", 0.0001, 0.4996, 0.6165], ["Si", 0.1642, 0.8338, 0.6151], ["Si", 0.9986, 0.9995, 0.6145], ["Si", 0.166, 0.3374, 0.6166], ["Si", 0.337, 0.6688, 0.6153], ["Si", 0.3311, 0.1685, 0.6189], ["Si", 0.5003, 0.4992, 0.617], ["Si", 0.6711, 0.8341, 0.6178], ["Si", 0.4982, 0.997, 0.6169], ["Si", 0.662, 0.3272, 0.617], ["Si", 0.8323, 0.666, 0.6155], ["Si", 0.8362, 0.1685, 0.6163], ["C", 0.1679, 0.668, 0.6027], ["C", 0.3331, 0.0011, 0.6036], ["C", 0.1651, 0.1682, 0.603], ["C", 0.3334, 0.5011, 0.6024], ["C", 0.503, 0.834, 0.6026], ["C", 0.4975, 0.3312, 0.6028], ["C", 0.6677, 0.6671, 0.6025], ["C", 0.834, 0.0003, 0.6022], ["C", 0.665, 0.1624, 0.6026], ["C", 0.8321, 0.499, 0.6031], ["C", 0.9982, 0.8328, 0.6011], ["C", 0.0005, 0.3353, 0.6018], ["Si", 0.1669, 0.6667, 0.56], ["Si", 0.3339, 0.0009, 0.5605], ["Si", 0.1665, 0.1674, 0.5602], ["Si", 0.3332, 0.5, 0.5601], ["Si", 0.5011, 0.8336, 0.5601], ["Si", 0.4992, 0.3325, 0.5606], ["Si", 0.6669, 0.6667, 0.5602], ["Si", 0.8332, 0.9999, 0.5599], ["Si", 0.6659, 0.1653, 0.5603], ["Si", 0.8326, 0.4996, 0.5603], ["Si", 0.9992, 0.833, 0.5592], ["Si", 0.0001, 0.3337, 0.5599], ["C", 0.1667, 0.5, 0.5459], ["C", 0.3333, 0.8333, 0.5459], ["C", 0.1667, 1.0, 0.5459], ["C", 0.3333, 0.3333, 0.5459], ["C", 0.5, 0.6667, 0.5459], ["C", 0.5, 0.1667, 0.5459], ["C", 0.6667, 0.5, 0.5459], ["C", 0.8333, 0.8333, 0.5459], ["C", 0.6667, 1.0, 0.5459], ["C", 0.8333, 0.3333, 0.5459], ["C", 0.0, 0.6667, 0.5459], ["C", 0.0, 0.1667, 0.5459], ["Si", 0.1667, 0.5, 0.5033], ["Si", 0.3333, 0.8333, 0.5033], ["Si", 0.1667, 1.0, 0.5033], ["Si", 0.3333, 0.3333, 0.5033], ["Si", 0.5, 0.6667, 0.5033], ["Si", 0.5, 0.1667, 0.5033], ["Si", 0.6667, 0.5, 0.5033], ["Si", 0.8333, 0.8333, 0.5033], ["Si", 0.6667, 1.0, 0.5033], ["Si", 0.8333, 0.3333, 0.5033], ["Si", 0.0, 0.6667, 0.5033], ["Si", 0.0, 0.1667, 0.5033], ["C", 0.1667, 0.6667, 0.4891], ["C", 0.3333, 0.0, 0.4891], ["C", 0.1667, 0.1667, 0.4891], ["C", 0.3333, 0.5, 0.4891], ["C", 0.5, 0.8333, 0.4891], ["C", 0.5, 0.3333, 0.4891], ["C", 0.6667, 0.6667, 0.4891], ["C", 0.8333, 0.0, 0.4891], ["C", 0.6667, 0.1667, 0.4891], ["C", 0.8333, 0.5, 0.4891], ["C", 0.0, 0.8333, 0.4891], ["C", 0.0, 0.3333, 0.4891], ["Si", 0.1667, 0.6667, 0.4466], ["Si", 0.3333, 0.0, 0.4466], ["Si", 0.1667, 0.1667, 0.4466], ["Si", 0.3333, 0.5, 0.4466], ["Si", 0.5, 0.8333, 0.4466], ["Si", 0.5, 0.3333, 0.4466], ["Si", 0.6667, 0.6667, 0.4466], ["Si", 0.8333, 0.0, 0.4466], ["Si", 0.6667, 0.1667, 0.4466], ["Si", 0.8333, 0.5, 0.4466], ["Si", 0.0, 0.8333, 0.4466], ["Si", 0.0, 0.3333, 0.4466], ["C", 1.0, 0.5, 0.4326], ["C", 0.1667, 0.8333, 0.4326], ["C", 0.0, 0.0, 0.4326], ["C", 0.1667, 0.3333, 0.4326], ["C", 0.3333, 0.6667, 0.4326], ["C", 0.3333, 0.1667, 0.4326], ["C", 0.5, 0.5, 0.4326], ["C", 0.6667, 0.8333, 0.4326], ["C", 0.5, 1.0, 0.4326], ["C", 0.6667, 0.3333, 0.4326], ["C", 0.8333, 0.6667, 0.4326], ["C", 0.8333, 0.1667, 0.4326], ["Si", 1.0, 0.5, 0.39], ["Si", 0.1667, 0.8333, 0.39], ["Si", 0.0, 0.0, 0.39], ["Si", 0.1667, 0.3333, 0.39], ["Si", 0.3333, 0.6667, 0.39], ["Si", 0.3333, 0.1667, 0.39], ["Si", 0.5, 0.5, 0.39], ["Si", 0.6667, 0.8333, 0.39], ["Si", 0.5, 1.0, 0.39], ["Si", 0.6667, 0.3333, 0.39], ["Si", 0.8333, 0.6667, 0.39], ["Si", 0.8333, 0.1667, 0.39], ["C", 0.1667, 0.6667, 0.3758], ["C", 0.3333, 0.0, 0.3758], ["C", 0.1667, 0.1667, 0.3758], ["C", 0.3333, 0.5, 0.3758], ["C", 0.5, 0.8333, 0.3758], ["C", 0.5, 0.3333, 0.3758], ["C", 0.6667, 0.6667, 0.3758], ["C", 0.8333, 0.0, 0.3758], ["C", 0.6667, 0.1667, 0.3758], ["C", 0.8333, 0.5, 0.3758], ["C", 0.0, 0.8333, 0.3758], ["C", 0.0, 0.3333, 0.3758], ["H", 0.1667, 0.6667, 0.3517], ["H", 0.3333, 0.0, 0.3517], ["H", 0.1667, 0.1667, 0.3517], ["H", 0.3333, 0.5, 0.3517], ["H", 0.5, 0.8333, 0.3517], ["H", 0.5, 0.3333, 0.3517], ["H", 0.6667, 0.6667, 0.3517], ["H", 0.8333, 0.0, 0.3517], ["H", 0.6667, 0.1667, 0.3517], ["H", 0.8333, 0.5, 0.3517], ["H", 0.0, 0.8333, 0.3517], ["H", 0.0, 0.3333, 0.3517], ["Si", 0.0015, 0.5, 0.0015], ["Si", 0.1661, 0.8324, 0.9986], ["Si", 0.9944, 0.9996, 0.9969], ["Si", 0.1666, 0.3339, 0.0018], ["Si", 0.3322, 0.6692, 0.0014], ["Si", 0.3304, 0.1657, 0.998], ["Si", 0.5039, 0.4967, 0.0012], ["Si", 0.6562, 0.8243, 0.9991], ["Si", 0.5013, 0.9996, 0.0007], ["Si", 0.6684, 0.334, 0.001], ["Si", 0.8349, 0.6673, 0.0025], ["Si", 0.8371, 0.1699, 0.0003], ["C", 0.1658, 0.667, 0.0145], ["C", 0.3334, 0.0008, 0.013], ["C", 0.1627, 0.164, 0.0129], ["C", 0.3365, 0.5004, 0.0134], ["C", 0.4988, 0.8329, 0.0152], ["C", 0.4985, 0.3293, 0.0144], ["C", 0.6659, 0.6655, 0.0149], ["C", 0.8274, 0.9957, 0.0118], ["C", 0.6691, 0.1682, 0.0137], ["C", 0.8352, 0.5001, 0.0152], ["C", 0.0002, 0.837, 0.013], ["C", 0.0018, 0.334, 0.016], ["Si", 0.1665, 0.6671, 0.0568], ["Si", 0.3332, 0.0003, 0.0559], ["Si", 0.1653, 0.1652, 0.0561], ["Si", 0.3343, 0.5, 0.0567], ["Si", 0.5, 0.8333, 0.057], ["Si", 0.4993, 0.3319, 0.0567], ["Si", 0.6661, 0.6666, 0.0571], ["Si", 0.832, 0.9987, 0.0558], ["Si", 0.6672, 0.1672, 0.0566], ["Si", 0.8339, 0.4998, 0.0572], ["Si", 0.0004, 0.8349, 0.0561], ["Si", 0.0002, 0.3334, 0.0575], ["C", 0.1667, 0.5, 0.0707], ["C", 0.3333, 0.8333, 0.0707], ["C", 0.1667, 1.0, 0.0707], ["C", 0.3333, 0.3333, 0.0707], ["C", 0.5, 0.6667, 0.0707], ["C", 0.5, 0.1667, 0.0707], ["C", 0.6667, 0.5, 0.0707], ["C", 0.8333, 0.8333, 0.0707], ["C", 0.6667, 1.0, 0.0707], ["C", 0.8333, 0.3333, 0.0707], ["C", 0.0, 0.6667, 0.0707], ["C", 0.0, 0.1667, 0.0707], ["Si", 0.1667, 0.5, 0.1133], ["Si", 0.3333, 0.8333, 0.1133], ["Si", 0.1667, 1.0, 0.1133], ["Si", 0.3333, 0.3333, 0.1133], ["Si", 0.5, 0.6667, 0.1133], ["Si", 0.5, 0.1667, 0.1133], ["Si", 0.6667, 0.5, 0.1133], ["Si", 0.8333, 0.8333, 0.1133], ["Si", 0.6667, 1.0, 0.1133], ["Si", 0.8333, 0.3333, 0.1133], ["Si", 0.0, 0.6667, 0.1133], ["Si", 0.0, 0.1667, 0.1133], ["C", 0.1667, 0.6667, 0.1275], ["C", 0.3333, 0.0, 0.1275], ["C", 0.1667, 0.1667, 0.1275], ["C", 0.3333, 0.5, 0.1275], ["C", 0.5, 0.8333, 0.1275], ["C", 0.5, 0.3333, 0.1275], ["C", 0.6667, 0.6667, 0.1275], ["C", 0.8333, 0.0, 0.1275], ["C", 0.6667, 0.1667, 0.1275], ["C", 0.8333, 0.5, 0.1275], ["C", 0.0, 0.8333, 0.1275], ["C", 0.0, 0.3333, 0.1275], ["Si", 0.1667, 0.6667, 0.17], ["Si", 0.3333, 0.0, 0.17], ["Si", 0.1667, 0.1667, 0.17], ["Si", 0.3333, 0.5, 0.17], ["Si", 0.5, 0.8333, 0.17], ["Si", 0.5, 0.3333, 0.17], ["Si", 0.6667, 0.6667, 0.17], ["Si", 0.8333, 0.0, 0.17], ["Si", 0.6667, 0.1667, 0.17], ["Si", 0.8333, 0.5, 0.17], ["Si", 0.0, 0.8333, 0.17], ["Si", 0.0, 0.3333, 0.17], ["C", 1.0, 0.5, 0.184], ["C", 0.1667, 0.8333, 0.184], ["C", 0.0, 0.0, 0.184], ["C", 0.1667, 0.3333, 0.184], ["C", 0.3333, 0.6667, 0.184], ["C", 0.3333, 0.1667, 0.184], ["C", 0.5, 0.5, 0.184], ["C", 0.6667, 0.8333, 0.184], ["C", 0.5, 1.0, 0.184], ["C", 0.6667, 0.3333, 0.184], ["C", 0.8333, 0.6667, 0.184], ["C", 0.8333, 0.1667, 0.184], ["Si", 1.0, 0.5, 0.2266], ["Si", 0.1667, 0.8333, 0.2266], ["Si", 0.0, 0.0, 0.2266], ["Si", 0.1667, 0.3333, 0.2266], ["Si", 0.3333, 0.6667, 0.2266], ["Si", 0.3333, 0.1667, 0.2266], ["Si", 0.5, 0.5, 0.2266], ["Si", 0.6667, 0.8333, 0.2266], ["Si", 0.5, 1.0, 0.2266], ["Si", 0.6667, 0.3333, 0.2266], ["Si", 0.8333, 0.6667, 0.2266], ["Si", 0.8333, 0.1667, 0.2266], ["C", 0.1667, 0.6667, 0.2408], ["C", 0.3333, 0.0, 0.2408], ["C", 0.1667, 0.1667, 0.2408], ["C", 0.3333, 0.5, 0.2408], ["C", 0.5, 0.8333, 0.2408], ["C", 0.5, 0.3333, 0.2408], ["C", 0.6667, 0.6667, 0.2408], ["C", 0.8333, 0.0, 0.2408], ["C", 0.6667, 0.1667, 0.2408], ["C", 0.8333, 0.5, 0.2408], ["C", 0.0, 0.8333, 0.2408], ["C", 0.0, 0.3333, 0.2408], ["H", 0.1667, 0.6667, 0.2649], ["H", 0.3333, 0.0, 0.2649], ["H", 0.1667, 0.1667, 0.2649], ["H", 0.3333, 0.5, 0.2649], ["H", 0.5, 0.8333, 0.2649], ["H", 0.5, 0.3333, 0.2649], ["H", 0.6667, 0.6667, 0.2649], ["H", 0.8333, 0.0, 0.2649], ["H", 0.6667, 0.1667, 0.2649], ["H", 0.8333, 0.5, 0.2649], ["H", 0.0, 0.8333, 0.2649], ["H", 0.0, 0.3333, 0.2649], ["O", 0.691, 0.7302, 0.7335], ["O", 0.6639, 0.7187, 0.8881], ["Si", 0.4833, 0.7325, 0.8031], ["Si", 0.2906, 0.3934, 0.728], ["O", 0.1237, 0.0816, 0.8172], ["Si", 0.506, 0.315, 0.8588], ["O", 0.1591, 0.344, 0.9639], ["Tm", 0.072, 0.4646, 0.8324], ["O", 0.3072, 0.6117, 0.8051], ["O", 0.5149, 0.092, 0.8139], ["O", 0.8792, 0.4123, 0.8622], ["Tm", 0.1664, 0.522, 0.686], ["O", 0.1219, 0.3311, 0.7162], ["O", 0.8489, 0.1713, 0.6523], ["O", 0.662, 0.4862, 0.7028], ["O", 0.8731, 0.1985, 0.9642], ["O", 0.0007, 0.9803, 0.6532], ["O", 0.5321, 0.8413, 0.6989], ["O", 0.3201, 0.1775, 0.9615], ["Tm", 0.7338, 0.896, 0.8587], ["O", 0.0038, 0.5321, 0.715], ["O", 0.4074, 0.5741, 0.9208], ["O", 0.5627, 0.2041, 0.8679], ["O", 0.0065, 0.5039, 0.6532], ["O", 0.8599, 0.0312, 0.8992], ["Si", 0.2211, 0.5312, 0.7734], ["O", 0.3827, 0.2442, 0.833], ["Si", 0.408, 0.8254, 0.6766], ["Si", 0.829, 0.5222, 0.8492], ["Tm", 0.837, 0.2246, 0.8877], ["O", 0.2132, 0.8731, 0.8212], ["O", 0.414, 0.9157, 0.8607], ["O", 0.855, 0.6865, 0.6543], ["Si", 0.6626, 0.6268, 0.7632], ["O", 0.9585, 0.098, 0.7745], ["O", 0.3216, 0.2608, 0.7212], ["O", 0.682, 0.1368, 0.9189], ["Tm", 0.1533, 0.1793, 0.6811], ["Tm", 0.1273, 0.7461, 0.7321], ["O", 0.4047, 0.0385, 0.9164], ["O", 0.9891, 0.2064, 0.8355], ["O", 0.9829, 0.0055, 0.9591], ["Tm", 0.3769, 0.6406, 0.8749], ["O", 0.7304, 0.1525, 0.7747], ["Si", 0.0012, 0.834, 0.6666], ["Si", 0.528, 0.0128, 0.9286], ["O", 0.3074, 0.1641, 0.6549], ["O", 0.3447, 0.682, 0.6533], ["Si", 0.0112, 0.3452, 0.9501], ["Tm", 0.3248, 0.3377, 0.9305], ["Si", 0.5645, 0.0515, 0.7808], ["Tm", 0.5499, 0.3008, 0.7286], ["Tm", 0.8162, 0.4427, 0.6841], ["O", 0.2628, 0.7761, 0.6956], ["Tm", 0.3009, 0.0706, 0.7947], ["Tm", 0.7165, 0.0493, 0.6868], ["Si", 0.9753, 0.0871, 0.81], ["O", 0.4131, 0.3304, 0.8867], ["Tm", 0.5936, 0.6488, 0.688], ["O", 0.736, 0.2442, 0.713], ["Si", 0.5447, 0.0678, 0.8488], ["O", 0.1395, 0.8335, 0.6519], ["O", 0.8744, 0.6686, 0.8695], ["O", 0.6934, 0.0677, 0.853], ["O", 0.4863, 0.9731, 0.6551], ["O", 0.715, 0.534, 0.9161], ["O", 0.9213, 0.8348, 0.9151], ["O", 0.6203, 0.786, 0.9624], ["O", 0.006, 0.4828, 0.9646], ["O", 0.6537, 0.4558, 0.8469], ["O", 0.1296, 0.1212, 0.9104], ["Si", 0.4711, 0.719, 0.9417], ["O", 0.5177, 0.9955, 0.965], ["O", 0.6616, 0.3127, 0.6525], ["O", 0.0271, 0.3439, 0.915], ["O", 0.457, 0.0836, 0.7598], ["O", 0.195, 0.6675, 0.8605], ["O", 0.8847, 0.0639, 0.7153], ["O", 0.056, 0.4193, 0.7838], ["O", 0.8313, 0.712, 0.7745], ["O", 0.5275, 0.7539, 0.8386], ["O", 0.1641, 0.8967, 0.8783], ["O", 0.3758, 0.5324, 0.7068], ["O", 0.2316, 0.4334, 0.8592], ["O", 0.9314, 0.5847, 0.82], ["Si", 0.6857, 0.505, 0.9513], ["Tm", 0.1965, 0.2213, 0.8584], ["O", 0.2425, 0.6583, 0.7522], ["O", 0.5887, 0.4536, 0.7618], ["O", 0.492, 0.8443, 0.9175], ["O", 0.6824, 0.8388, 0.6543], ["O", 0.2935, 0.4337, 0.7632], ["Tm", 0.9858, 0.804, 0.8083], ["Si", 0.9606, 0.0046, 0.922], ["Si", 0.2369, 0.8363, 0.8557], ["O", 0.6768, 0.3581, 0.9638], ["O", 0.1602, 0.8279, 0.9629], ["O", 0.5024, 0.5066, 0.6524], ["O", 0.8162, 0.6492, 0.966], ["O", 0.5147, 0.8809, 0.7866], ["Si", 0.7908, 0.6898, 0.8979], ["O", 0.8609, 0.9191, 0.8215], ["O", 0.5682, 0.6641, 0.787], ["O", 0.1096, 0.9064, 0.7668], ["Tm", 0.9109, 0.9099, 0.7419], ["Tm", 0.1952, 0.9546, 0.925], ["Tm", 0.9096, 0.2502, 0.7448], ["O", 0.1649, 0.3452, 0.6538], ["O", 0.0114, 0.8515, 0.7028], ["O", 0.5261, 0.4868, 0.9629], ["O", 0.3385, 0.6779, 0.9649]]}, "definitions": "The barrier for holes is the channel's valence edge less the insulator's, and that for electrons is the insulator's conduction edge less the channel's. By our own rule, the glass's valence edge passes over one filled level for every 20 anions, which in oxides usually puts it 0.2 to 0.7 eV under the highest, and with nitrogen can put it further. Its conduction edge passes over up to as many empty levels that are spread over fewer than ten atoms.", "run_times": ["r²SCAN and HSE06 on the channel's crystal in our DFT code (8 atoms): 8 s on 16 vCPUs (Intel Xeon).", "melt, quench and vibrations of the glass with PET-MAD, 6 runs (110 atoms): 1,064 to 2,421 s each on 4 vCPUs (AMD EPYC, Intel Xeon).", "r²SCAN relaxation of the glass in our DFT code, 6 runs (110 atoms): 230 to 1,278 s each on 16 vCPUs (AMD EPYC, Intel Xeon).", "levels of the glass in our DFT code, once with HSE06 and twice with dielectric-dependent PBE0, 6 runs (110 atoms): 222 to 451 s each on 16 vCPUs (AMD EPYC, Intel Xeon).", "melt and quench of the insulator on the channel with PET-MAD, 10 runs (279 atoms): 735 to 2,079 s each on 16 vCPUs (AMD EPYC, Intel Xeon).", "r²SCAN relaxation of the stack in our DFT code, 10 runs (375 atoms): 223 to 399 s each on 16 vCPUs (AMD EPYC, Intel Xeon)."]}